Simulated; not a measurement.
{"formula": "CaTiSb2", "space_group": "R-3m", "property": "band gap", "method": {"name": "HSE06, without phonons or spin–orbit coupling, but for the values that name the coupling", "program": "dft", "known_error": "In our tests HSE06 closed several narrow gaps, of up to 0.3 eV, and an optical one of 0.75 eV. A zero can also be false where the real crystal has a lower symmetry."}, "values": {"band_gap_eV": 0.0, "band_gap_with_spin_orbit_eV": 0.0}, "structure": {"cell": {"a": 4.073, "c": 21.699}, "sites": [["Ca", "3a", 0, 0, 0], ["Ti", "3b", 0, 0, 0.5], ["Sb", "6c", 0, 0, 0.238]], "relaxed_in": "r²SCAN+rVV10", "starting_structure": "a calculated one from the Alexandria database"}, "ground_state": {"method": "r²SCAN+rVV10", "program": "dft", "energy_above_hull_meV_per_atom": 48, "band_gap_eV": 0.0, "band_gap_with_spin_orbit_eV": 0.0, "magnetic_order": "none"}, "notes_on_the_results": {"notes": ["When HSE06 is made self-consistent with spin–orbit coupling, there is still no gap."]}, "run_times": {"this_property": ["HSE06 single point with band energies (4 atoms, 196 k-points, bands at 2 k-points): 13 s on 16 vCPUs (AMD EPYC).", "r²SCAN+SOC single point with band energies (4 atoms, 256 k-points, with a search for the band edges over many further k-points): 9 s on 16 vCPUs (Intel Xeon).", "HSE06+SOC single point with band energies (4 atoms, 196 k-points, bands at 2 k-points): 2.8 min on 16 vCPUs (Intel Xeon).", "r²SCAN single point, 2 runs (4 atoms): 3 s (108 k-points) and 15 s (2,048 k-points) on 4 vCPUs (AMD EPYC).", "r²SCAN single point with band energies (4 atoms, 500 k-points, bands at 213 k-points): 8 s on 4 vCPUs (AMD EPYC).", "Together these used 52 vCPU-minutes."]}}